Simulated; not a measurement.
{"material": "amorphous Dy₂Si₂O₇ on SiGe₃", "family": "amorphous insulators on silicon, germanium and other cubic channels", "design": {"channel": "SiGe3", "host": "Dy", "guest": "Si", "share": 0.5, "nitrogen": 0}, "what": "one cell of amorphous Dy₂Si₂O₇", "formula": "Dy20O70Si20", "method": "Quenched from the melt with the learned potential PET-MAD, which also gave the vibrations, and relaxed with its cell in r²SCAN (our DFT code). The gap with vibrations is from one snapshot, so its difference from the gap at rest is noisy. A gap is at Γ. It passes over one filled level for every 20 anions, and up to as many empty ones that are spread over fewer than ten atoms. The optical permittivity is from r²SCAN in VASP.", "check_against_measurements": {"summary": "This method failed its check, against internal photoemission from one group on 12 channels and photoemission from seven groups on silicon. Between channels, a change in the insulator's conduction edge over the channel's valence edge was 0.68 eV off (root mean square), where 0.5 was allowed and predicting no change gives 0.70. A change of insulator was 0.69 eV off for electrons, against 0.64, and 0.87 for holes, against 0.92. Without silica, both were about twice as far off as predicting no change. Against internal photoemission, the conduction edges of insulators other than silica lay 0.5 eV too low on silicon, on average, and 0.5 eV too high on germanium. Barriers for holes were 0.7 eV too high on average, and Al₂O₃'s and HfO₂'s on silicon 0.9 to 2.3 eV too high. Nine of the alloy channels weren't compared, SiGe among them. The channel's gap, which the barrier for electrons subtracts, is unchecked, as are the density, the permittivity and the bonds.", "properties": {}}, "known_limit": "Where our DFT code holds a lanthanide's 4f shell in the core, it uses pslibrary's PAW files with an added f projector. That projector was set by agreement with VASP, so a repeat in VASP isn't wholly independent.", "caveats": ["The learned potential treated Dy as Y. DFT has Dy with its 4f shell in the core, so the edges leave out any 4f levels.", "By our own rule, a cell is partly crystallised if its cations' strongest Bragg peak is over half a perfect crystal's. Glassy ones have 0.15 to 0.4 of it, and some lie between.", "The hybrid's gaps of these glasses can miss those of real films by about 2 eV either way. Silica's is 9.9 eV against a measured 8.9 (Afanas'ev and Stesmans, 2000)."], "quench_ps": 13.8, "partly_crystallised": false, "density_g_cm3": 5.418, "optical_permittivity_zz": 2.99, "gap_ev": {"r2scan": 4.623, "hse06": 5.701, "dielectric_dependent_pbe0": 7.258, "dielectric_dependent_pbe0_with_vibrations": 7.083}, "cations": {"Dy": {"anions_around": 6.8, "median_bond_angstrom": 2.311}, "Si": {"anions_around": 4.0, "median_bond_angstrom": 1.633}}, "largest_force_left_ev_angstrom": 0.033, "structure_from_learned_potential": {"lattice_angstrom": [[11.496, 0.0, 0.0], [0.0, 11.496, 0.0], [0.0, 0.0, 11.496]], "sites_fractional": [["Si", 0.7694, 0.5391, 0.3812], ["O", 0.5865, 0.7015, 0.0112], ["O", 0.8535, 0.6002, 0.2828], ["Si", 0.5975, 0.7105, 0.4736], ["Dy", 0.1801, 0.7983, 0.4549], ["Si", 0.1848, 0.5123, 0.825], ["O", 0.8299, 0.9854, 0.5603], ["Dy", 0.9087, 0.8678, 0.9527], ["Dy", 0.0142, 0.6723, 0.6906], ["O", 0.8595, 0.3283, 0.2342], ["Dy", 0.6323, 0.263, 0.9527], ["O", 0.1339, 0.9911, 0.8447], ["O", 0.0161, 0.6871, 0.4907], ["Dy", 0.1393, 0.07, 0.386], ["Dy", 0.358, 0.1974, 0.1038], ["Dy", 0.3861, 0.2822, 0.809], ["O", 0.4207, 0.8468, 0.2219], ["O", 0.888, 0.3235, 0.6726], ["Dy", 0.8778, 0.8318, 0.4566], ["O", 0.468, 0.4783, 0.75], ["O", 0.2275, 0.3866, 0.7769], ["O", 0.1002, 0.1781, 0.5332], ["O", 0.4615, 0.3453, 0.971], ["Si", 0.907, 0.6047, 0.1449], ["O", 0.0466, 0.4547, 0.5667], ["O", 0.8408, 0.7928, 0.6643], ["Dy", 0.3705, 0.6745, 0.6441], ["O", 0.2938, 0.0092, 0.519], ["O", 0.9411, 0.963, 0.1038], ["O", 0.075, 0.1982, 0.7723], ["O", 0.7314, 0.8455, 0.9024], ["O", 0.0387, 0.5735, 0.1793], ["O", 0.4994, 0.9001, 0.9228], ["O", 0.4134, 0.5976, 0.1432], ["Si", 0.6072, 0.0945, 0.6867], ["Si", 0.6185, 0.0401, 0.1616], ["O", 0.2625, 0.5475, 0.9399], ["O", 0.5468, 0.1312, 0.0798], ["O", 0.3143, 0.0211, 0.1153], ["O", 0.6659, 0.4773, 0.3138], ["Dy", 0.1948, 0.3246, 0.5937], ["O", 0.754, 0.0906, 0.1589], ["O", 0.396, 0.3067, 0.6159], ["O", 0.8802, 0.7186, 0.076], ["Si", 0.1555, 0.8559, 0.8061], ["Si", 0.9357, 0.2471, 0.3189], ["O", 0.3635, 0.7817, 0.494], ["O", 0.2897, 0.1157, 0.7258], ["Si", 0.8744, 0.0249, 0.205], ["O", 0.2352, 0.3918, 0.4131], ["Dy", 0.7134, 0.0988, 0.428], ["O", 0.2569, 0.1842, 0.9299], ["O", 0.8529, 0.4908, 0.0733], ["Dy", 0.0611, 0.5377, 0.3775], ["O", 0.8803, 0.2067, 0.4389], ["O", 0.215, 0.6332, 0.3368], ["Si", 0.8, 0.9274, 0.6915], ["O", 0.046, 0.7797, 0.853], ["O", 0.272, 0.8229, 0.8808], ["O", 0.2404, 0.2005, 0.267], ["O", 0.3901, 0.9031, 0.7151], ["O", 0.3889, 0.5168, 0.5352], ["O", 0.4494, 0.7037, 0.8204], ["Dy", 0.6634, 0.5523, 0.7088], ["O", 0.5237, 0.6459, 0.3713], ["O", 0.2155, 0.8019, 0.1208], ["O", 0.6656, 0.3564, 0.1305], ["O", 0.1578, 0.8251, 0.6671], ["O", 0.57, 0.0325, 0.293], ["Dy", 0.2158, 0.6182, 0.1222], ["Si", 0.909, 0.4362, 0.5921], ["Si", 0.6165, 0.8369, 0.9761], ["Si", 0.6073, 0.3529, 0.2681], ["O", 0.4696, 0.3635, 0.2562], ["O", 0.6998, 0.4354, 0.8585], ["Dy", 0.4583, 0.5498, 0.9549], ["Si", 0.1785, 0.1235, 0.8278], ["O", 0.8258, 0.9572, 0.3183], ["Dy", 0.8875, 0.4069, 0.8543], ["O", 0.6044, 0.4349, 0.5787], ["Dy", 0.4378, 0.9288, 0.4002], ["O", 0.8595, 0.5379, 0.6805], ["O", 0.8878, 0.9958, 0.7776], ["O", 0.0435, 0.5165, 0.8463], ["Dy", 0.5483, 0.7233, 0.1974], ["Si", 0.1966, 0.3304, 0.2912], ["O", 0.6545, 0.2503, 0.3435], ["Dy", 0.9399, 0.1403, 0.6348], ["O", 0.565, 0.6857, 0.6071], ["O", 0.8535, 0.457, 0.4607], ["O", 0.4906, 0.0656, 0.603], ["O", 0.5598, 0.1689, 0.7993], ["O", 0.6977, 0.1638, 0.6083], ["O", 0.8306, 0.2841, 0.9966], ["O", 0.2342, 0.4209, 0.1929], ["Si", 0.4686, 0.4276, 0.6112], ["O", 0.9713, 0.1259, 0.2523], ["O", 0.6632, 0.9657, 0.7152], ["O", 0.0539, 0.3272, 0.3216], ["Si", 0.3594, 0.0225, 0.6412], ["Si", 0.293, 0.9, 0.1797], ["Dy", 0.3773, 0.5168, 0.3376], ["O", 0.7324, 0.651, 0.4603], ["O", 0.2019, 0.6035, 0.7176], ["O", 0.2484, 0.9281, 0.3147], ["Si", 0.406, 0.8361, 0.8413], ["O", 0.615, 0.8442, 0.4355], ["O", 0.04, 0.923, 0.4372], ["O", 0.6285, 0.904, 0.106], ["Si", 0.8073, 0.362, 0.1108]]}, "structure_after_r2scan": {"lattice_angstrom": [[11.615, -0.11, 0.012], [-0.11, 11.503, 0.026], [0.012, 0.026, 11.314]], "sites_fractional": [["Si", 0.7702, 0.5389, 0.3807], ["O", 0.5869, 0.7029, 0.0133], ["O", 0.8545, 0.6011, 0.2816], ["Si", 0.5986, 0.7065, 0.4729], ["Dy", 0.1808, 0.8017, 0.4613], ["Si", 0.1862, 0.5132, 0.8247], ["O", 0.8288, 0.9867, 0.5608], ["Dy", 0.9071, 0.8687, 0.949], ["Dy", 0.0165, 0.6698, 0.6936], ["O", 0.8591, 0.3257, 0.2342], ["Dy", 0.6316, 0.2655, 0.9478], ["O", 0.1315, 0.9903, 0.8508], ["O", 0.0176, 0.688, 0.4927], ["Dy", 0.1413, 0.0698, 0.3822], ["Dy", 0.3641, 0.2021, 0.1068], ["Dy", 0.3848, 0.2821, 0.8098], ["O", 0.4198, 0.8481, 0.2236], ["O", 0.8905, 0.32, 0.6741], ["Dy", 0.8804, 0.8323, 0.4605], ["O", 0.4704, 0.4755, 0.7485], ["O", 0.2303, 0.3888, 0.7777], ["O", 0.1015, 0.1779, 0.5288], ["O", 0.4634, 0.3457, 0.9718], ["Si", 0.9076, 0.6043, 0.142], ["O", 0.0465, 0.4534, 0.5656], ["O", 0.8399, 0.7951, 0.6683], ["Dy", 0.3749, 0.6685, 0.6437], ["O", 0.2897, 0.0053, 0.5205], ["O", 0.9384, 0.9648, 0.1013], ["O", 0.0819, 0.1958, 0.7684], ["O", 0.7294, 0.8497, 0.9001], ["O", 0.0385, 0.5774, 0.1769], ["O", 0.4984, 0.8985, 0.9239], ["O", 0.411, 0.6033, 0.1445], ["Si", 0.6035, 0.0931, 0.6843], ["Si", 0.6198, 0.0422, 0.1623], ["O", 0.2635, 0.5501, 0.9403], ["O", 0.5503, 0.1337, 0.0805], ["O", 0.3201, 0.0245, 0.1181], ["O", 0.6668, 0.4772, 0.313], ["Dy", 0.1931, 0.3252, 0.5938], ["O", 0.7553, 0.0921, 0.1639], ["O", 0.3933, 0.3036, 0.6138], ["O", 0.8792, 0.7156, 0.0688], ["Si", 0.1543, 0.856, 0.8109], ["Si", 0.9375, 0.2472, 0.3183], ["O", 0.3642, 0.7795, 0.4951], ["O", 0.292, 0.111, 0.73], ["Si", 0.874, 0.0248, 0.2055], ["O", 0.2335, 0.3937, 0.4126], ["Dy", 0.7147, 0.1, 0.4259], ["O", 0.257, 0.1859, 0.933], ["O", 0.8556, 0.4878, 0.0707], ["Dy", 0.062, 0.5408, 0.3766], ["O", 0.8809, 0.2079, 0.4405], ["O", 0.2156, 0.6357, 0.3371], ["Si", 0.7965, 0.9286, 0.6937], ["O", 0.0463, 0.7769, 0.8576], ["O", 0.2704, 0.8251, 0.8848], ["O", 0.2384, 0.2053, 0.2634], ["O", 0.3892, 0.9009, 0.7155], ["O", 0.3893, 0.5135, 0.5336], ["O", 0.4427, 0.702, 0.8249], ["Dy", 0.667, 0.5465, 0.7034], ["O", 0.5246, 0.639, 0.372], ["O", 0.2145, 0.8068, 0.1206], ["O", 0.6662, 0.3572, 0.1291], ["O", 0.1547, 0.8284, 0.6698], ["O", 0.5715, 0.0319, 0.2955], ["Dy", 0.2149, 0.6234, 0.1212], ["Si", 0.9105, 0.4336, 0.5918], ["Si", 0.6159, 0.8384, 0.9755], ["Si", 0.606, 0.3537, 0.2673], ["O", 0.4694, 0.3639, 0.2525], ["O", 0.7023, 0.4334, 0.8559], ["Dy", 0.4566, 0.5512, 0.9586], ["Si", 0.1801, 0.1219, 0.8306], ["O", 0.8272, 0.9542, 0.3197], ["Dy", 0.888, 0.4071, 0.8559], ["O", 0.6021, 0.4312, 0.5736], ["Dy", 0.4387, 0.9295, 0.4039], ["O", 0.8623, 0.5348, 0.6814], ["O", 0.8841, 0.9997, 0.7799], ["O", 0.0464, 0.5154, 0.8464], ["Dy", 0.5476, 0.7286, 0.2015], ["Si", 0.1943, 0.3337, 0.2885], ["O", 0.6505, 0.2506, 0.3433], ["Dy", 0.9439, 0.139, 0.6331], ["O", 0.5667, 0.6833, 0.6093], ["O", 0.8526, 0.4563, 0.4606], ["O", 0.4878, 0.0621, 0.5992], ["O", 0.555, 0.1667, 0.7973], ["O", 0.6935, 0.1642, 0.6055], ["O", 0.8277, 0.2811, 0.9947], ["O", 0.2341, 0.4267, 0.1908], ["Si", 0.4679, 0.4242, 0.6085], ["O", 0.9722, 0.126, 0.2524], ["O", 0.6602, 0.9657, 0.7127], ["O", 0.0534, 0.3302, 0.3178], ["Si", 0.3578, 0.0198, 0.6424], ["Si", 0.2952, 0.9022, 0.1807], ["Dy", 0.3748, 0.5174, 0.3336], ["O", 0.7325, 0.6488, 0.4623], ["O", 0.2023, 0.6051, 0.7148], ["O", 0.2504, 0.9278, 0.3176], ["Si", 0.4031, 0.8346, 0.8435], ["O", 0.6121, 0.8389, 0.4289], ["O", 0.0405, 0.9242, 0.4393], ["O", 0.6284, 0.9069, 0.1062], ["Si", 0.8063, 0.3594, 0.1101]]}, "run_times": ["r²SCAN and HSE06 on the channel's crystal in our DFT code (8 atoms): 227 s on 16 vCPUs (AMD EPYC).", "melt, quench and vibrations of the glass with PET-MAD, 6 runs (110 atoms): 1,764 to 3,794 s each on 4 vCPUs (AMD EPYC).", "r²SCAN relaxation of the glass in our DFT code, 6 runs (110 atoms): 126 to 556 s each on 16 vCPUs (AMD EPYC, Intel Xeon).", "levels of the glass in our DFT code, once with HSE06 and twice with dielectric-dependent PBE0, 6 runs (110 atoms): 210 to 660 s each on 16 vCPUs (AMD EPYC, Intel Xeon).", "melt and quench of the insulator on the channel with PET-MAD, 10 runs (225 atoms): 1,137 to 1,587 s each on 16 vCPUs (AMD EPYC).", "r²SCAN relaxation of the stack in our DFT code, 10 runs (225 atoms): 158 to 414 s each on 16 vCPUs (AMD EPYC, Intel Xeon)."]}